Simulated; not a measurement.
{"formula": "BaCaZnP2", "space_group": "Cmc2_1", "property": "point defect", "of": {"defect": "La on Ca's site"}, "method": {"name": "DD-RSH-CAM supercell at one k-point, with the atoms held where r²SCAN+rVV10 left them after a search in PBEsol, and corrected for its size", "program": "VASP 6.6.1, with our DFT code for the band gap and the permittivities, and pydefect 0.10.1 for the correction", "known_error": "Seventeen donors' levels were 0.19 eV from measured ones on average, but the six deeper than 0.1 eV were 0.4 off and the worst 1.7."}, "notes": ["Charges from +1 to −1 were calculated, in a supercell of 50 atoms whose images lie 10.9 Å apart. There, at one mean-value k-point, away from Γ, VASP relaxed ten defect structures with PBEsol, and then, with r²SCAN+rVV10, the best at each charge that the defect held. A relaxation stops, often at its first step in the second functional, once it is predicted to gain under 4 meV more in the first or 8 meV in the second, and that gain is counted. One that runs out of steps may have up to 50 meV left. The size correction (after Kumagai and Oba) uses a static permittivity of 15.6 to 18.4 by axis.", "Only the nearest neighbours are listed, so longer bonds may be left out.", "A shallow level's depth isn't the hybrid's own, since the model takes its mass and permittivity from the study in r²SCAN."], "caution": "Some of these results are doubtful; see the notes after them.", "values": {"host_band_gap_eV": 1.27, "stable_charges": [1, 0], "transition_levels": [{"charges": "+1/0", "above_valence_band_eV": 1.25, "below_conduction_band_eV": 0.02, "kind": "shallow donor"}]}, "structure": {"cell": {"a": 4.205, "b": 16.826, "c": 6.932}, "sites": [["Ba", "4a", 0, 0.2021, 0], ["Ca", "4a", 0, 0.0251, 0.2988], ["Zn", "4a", 0, 0.4114, 0.1404], ["P", "4a", 0, 0.1563, 0.5543], ["P", "4a", 0, 0.446, 0.5078]], "relaxed_in": "r²SCAN+rVV10", "starting_structure": "a calculated one from the Open Quantum Materials Database"}, "ground_state": {"method": "r²SCAN+rVV10", "program": "our DFT code", "energy_above_hull_meV_per_atom": 0, "magnetic_order": "none"}, "notes_on_the_results": {"notes": ["VASP then ran DD-RSH-CAM on two of the defect's structures and on the perfect cell, with the atoms held. Those are the states that were stable in r²SCAN or might become so, with any other spin that lay lowest in PBEsol but that neither of the two could hold, and the hybrid hasn't tested any other charge. The valence-band top is the perfect cell's highest level, moved by r²SCAN's step from its k-point to the true top, and the gap of 1.3 eV is DD-RSH-CAM's by our DFT code. DD-RSH-CAM's share of exact exchange falls from 100% at short range to 11% at long range, which is the inverse of the crystal's electronic permittivity, and is half way between at 0.4 Å.", "As the Fermi level rises through the gap, the defect's charge goes from +1 to 0. (+1/0) is shallow: no deeper state of its electron was found, and a hydrogen-like model with a calculated band mass of 0.34 free-electron masses binds it by roughly 0.016 eV. No negative state was found to be stable in the gap.", "Counting from the valence-band top, the study from r²SCAN+rVV10's energies, in HSE06's gap of 1.2 eV, has (+1/0) shallow, about 0.016 eV from the conduction-band bottom by a hydrogen-like model.", "At a charge of +1, it has 5 P at 2.84 to 2.97 Å and 4 Zn at 3.12 to 3.40 Å, where Ca had 5 P at 2.83 to 2.95 Å and 4 Zn at 3.05 to 3.34 Å.", "In DD-RSH-CAM some of the charge is in a band at a charge of 0, so that state is left out.", "Where La has a partly filled d or f shell, its levels are less sure, since its structures and spins come from semilocal functionals, and a hybrid too can misplace such a shell. At a charge of −1 the extra electrons spread widely from each of the search's usual starting structures that settled in PBEsol, whose conduction band lies too low. So four distorted starting structures were relaxed again at a k-point where that band lies 0.26 eV higher. None gave a settled structure with those electrons localised in the gap. A DX centre isn't ruled out.", "These further numbers aren't settled. A state at a charge of 0 isn't counted, since some of the charge is in a band. If it is counted, then by DD-RSH-CAM's own states, at +1 and 0, (+1/0) lies 0.13 eV inside the conduction band. The energy of so spread an electron depends on the cell. At its one k-point, the perfect crystal's lowest empty level lies 0.56 eV above the conduction-band bottom, and the electron gains up to 0.19 eV by exchange with itself.", "The remaining notes are on the crystal's structure and ground state.", "At its size, the gap in r²SCAN+rVV10 is typically 20 to 40% too narrow, by our tests, and can be under half the real one."]}, "run_times": {"this_property": ["Our DFT code, r²SCAN DFPT permittivity and Born charges with their ground state (10 atoms, 135 k-points, further k-points of its own for the field's response): 64 s on 16 vCPUs (AMD EPYC).", "Our DFT code, RPA@r²SCAN dielectric matrix at one q-point with its ground state (10 atoms, 4 k-points, 1,023 empty bands, 150 eV screening cutoff): 16 s on 16 vCPUs (AMD EPYC).", "Our DFT code, DD-RSH-CAM single point (10 atoms, 80 k-points): 2.8 min on 16 vCPUs (Intel Xeon).", "Our DFT code, r²SCAN single point, 2 runs (10 atoms): 11 s (48 k-points) and 21 s (162 k-points) on 4 vCPUs (AMD EPYC).", "Our DFT code, r²SCAN single point with band energies (10 atoms, 135 k-points, bands at 99 k-points): 15 s on 16 vCPUs (AMD EPYC).", "Our DFT code, r²SCAN single point with band energies (10 atoms, 135 k-points, bands at 8 k-points): 18 s on 4 vCPUs (AMD EPYC).", "Our DFT code, HSE06 single point (10 atoms, 80 k-points): 99 s on 16 vCPUs (AMD EPYC).", "Our DFT code, r²SCAN single point with band energies (10 atoms, 135 k-points, bands at 4 k-points): 17 s on 4 vCPUs (AMD EPYC).", "Our DFT code, r²SCAN DFPT Γ-point phonons, permittivity and Born charges with their ground state (10 atoms, 135 k-points, further k-points of its own for the field's response): 72 s on 16 vCPUs (AMD EPYC).", "pydefect, finite-size charge corrections, 10 runs: 1 to 3 s each on 4 vCPUs, summing to 21 s.", "Its runs, timed or not, include those on the perfect crystal, and the semilocal search for the defect's structures."]}}